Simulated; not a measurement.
{"formula": "AgZn2Al", "space_group": "R-3m", "property": "orbital make-up of the electronic states", "method": {"name": "r²SCAN, with Löwdin's projections of the states", "program": "our DFT code", "known_error": "In our tests on 61 crystals, our DFT code and VASP agreed within 0.05 eV on a centre and 1 point on a share nine times in ten, but another choice of orbitals often changes a share by 10 to 60% of itself, and typically moves a centre by 0.1 eV, or by 0.3 for an early metal's d and 0.7 for a metal's p."}, "notes": ["Our DFT code projects the states on free atoms' orbitals, made orthogonal by Löwdin's method, and our own script averages over energy, so counts and shares are approximate.", "A shell's centre is the mean energy of the middle 80% of its filled states, over all its element's atoms, and its marks are the means around their 10% and 90% points. Its count includes its share of the bonds, so a formally empty shell has one too.", "In our tests against measurement (in arXiv:1505.05245 and arXiv:2007.11150), r²SCAN put the d states of Zn and Cd 1.6 to 3.2 eV too high.", "Energies are from the Fermi level, and states are counted down to −12 eV, or −17 for Zn 3d and Al 3p. A shell may have gaps between its marks, so its centre is a mean and needn't be a level. Weight in a distant band can pull a mark far out, and the centre too.", "Densities of states are of both spins, and are converged to about 5%, except beside narrow peaks and in dips. Those at the Fermi level are averaged over about 0.1 eV, so beside a steep edge they take in its tail."], "caution": "Some of these results are doubtful; see the notes after them.", "values": {"filled_shells": {"Ag 4d": {"electrons_per_atom": 9.9, "centre_eV": -5.29, "lower_mark_eV": -6.7, "upper_mark_eV": -4.0}, "Zn 3d": {"electrons_per_atom": 10.0, "centre_eV": -7.78, "lower_mark_eV": -8.2, "upper_mark_eV": -7.2}, "Al 3p": {"electrons_per_atom": 2.7, "centre_eV": -4.39, "lower_mark_eV": -8.8, "upper_mark_eV": -0.8}}, "states_at_the_fermi_level_per_eV_per_atom": 0.26, "mean_states_per_eV_per_atom_in_ranges_from_the_fermi_level": {"−1.5 to 0 eV": 0.31, "−0.3 to 0 eV": 0.31, "0 to 0.3 eV": 0.23, "0 to 1.5 eV": 0.25}, "shares_at_the_fermi_level_percent": {"Al 3p": 27, "Ag 4d": 3, "Zn 3d": 1, "the rest": 69}, "states_at_the_fermi_level_per_eV_per_atom_of_its_element": {"Ag 4d": 0.031, "Zn 3d": 0.007, "Al 3p": 0.28}}, "structure": {"cell": {"a": 2.874, "c": 25.985}, "sites": [["Ag", "3a", 0, 0, 0], ["Zn", "6c", 0, 0, 0.2492], ["Al", "3b", 0, 0, 0.5]], "relaxed_in": "r²SCAN", "starting_structure": "a calculated one from the Alexandria database"}, "ground_state": {"method": "r²SCAN", "program": "our DFT code", "energy_above_hull_meV_per_atom": 38, "magnetic_order": "none"}, "notes_on_the_results": {"notes": ["Within 1.5 eV of the Fermi level the density of states, per eV and atom and averaged over about 0.1 eV, is highest (0.37) at −0.45 eV. Within 1.5 eV of the Fermi level it is lowest (0.20) at +0.95 eV.", "The rest of the states lies in shells that aren't named, such as most elements' outer s, or in no orbital, as between the atoms. At the Fermi level it is so large that the named shells are a poor description. Most metals' empty p shells aren't projected on, so their neighbours' counts and shares take in part of that weight."]}, "run_times": {"this_property": ["Our DFT code, r²SCAN single point with density of states (4 atoms, 14×14×14 k-mesh, 26×26×26 k-mesh for the density of states): 15 s on 16 vCPUs (AMD EPYC)."]}}